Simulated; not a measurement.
{"formula": "Na2CaPaS4", "space_group": "P2/m", "property": "relaxed structure and formation energy", "method": {"name": "r²SCAN", "program": "dft", "known_error": "On compounds of Pa to Cm in our tests, with or without rVV10, it missed over 50 measured formation enthalpies by 0.07 to 0.08 eV per atom and 147 volumes by 2.2% on average. Its competing phases and elements may have used any of our builds. Put on one zero, their energies agreed within 0.13 meV per atom in nine of ten, but about one magnetic run in fifty ended in another state."}, "notes": ["A learned potential took the relaxation's first steps, and DFT finished it. No distortion of lower symmetry was looked for, except any that an order of spins or orbitals brings, so the crystal may be unstable against one.", "The values with spin–orbit coupling rest on a further run, with no atom moved and the spins started along c. All the others leave it out. With Pa to Cm we haven't tested the coupling's effect on the formation energy against measurement, and it can differ much between functionals and between programs.", "The hull is built from a list of measured and predicted phases of these elements, in the same method. Most of those were relaxed by a learned potential and then loosely by DFT, which in a few left the potential's cell as it was.", "In our tests the cohesive energies of Th to Cm missed by up to 1 eV per atom.", "A label such as Na1 counts that element's sites, in the structure's order.", "The formation energy is relative to bcc Na, fcc Ca, tetragonal Pa and orthorhombic S₈.", "Our list of phases has no other structure of this formula, so none was compared.", "Few compounds of Pa have been made, so a missing competing phase is likelier than usual.", "A partly filled 5f shell has several states in r²SCAN, and a calculation can end in one that is up to 0.1 eV per atom above the lowest, with another gap and another ranking of the magnetic orders.", "The moments on protactinium are the spins alone, without the orbital moment, which opposes the spin and is usually as large or larger. The real moments on protactinium, and their order, may be quite different, or they may vanish.", "Protactinium has no stable isotope, so this crystal is radioactive.", "Its gap is called direct or indirect in the zone of the magnetic cell, which is twice as large as the crystal's primitive cell and folds its bands. r²SCAN puts the filled 5f levels of protactinium too high and the empty ones too low, so the real gap may be much wider than r²SCAN's.", "With spin–orbit coupling a gap in r²SCAN is usually too narrow, so it needn't be nearer the real one than the gap without.", "r²SCAN can choose the wrong magnetic order, or give one to a crystal that really has none."], "structure": {"cell": {"a": 6.994, "b": 4.085, "c": 6.992, "beta": 109.18}, "sites": [["Na", "1a", 0, 0, 0], ["Na", "1e", 0.5, 0.5, 0], ["Ca", "1f", 0, 0.5, 0.5], ["Pa", "1g", 0.5, 0, 0.5], ["S", "2m", 0.2546, 0, 0.7292], ["S", "2n", 0.265, 0.5, 0.2684]], "relaxed_in": "r²SCAN", "before_relaxation": {"source": "a calculated one from the Alexandria database", "space_group": "P2/m", "cell": {"a": 7.026, "b": 4.044, "c": 7.05, "beta": 109.05}, "sites": [["Na", "1a", 0, 0, 0], ["Na", "1e", 0.5, 0.5, 0], ["Ca", "1f", 0, 0.5, 0.5], ["Pa", "1g", 0.5, 0, 0.5], ["S", "2m", 0.2567, 0, 0.7273], ["S", "2n", 0.2658, 0.5, 0.2707]]}}, "values": {"formation_energy_eV_per_atom": -1.921, "energy_above_hull_meV_per_atom": 13, "cohesive_energy_eV_per_atom": 4.73, "band_gap_eV": 0.73, "gap_is_direct": false, "least_direct_gap_eV": 0.75, "density_g_per_cm3": 3.92, "volume_Å3_per_atom": 23.59, "magnetic_order": "antiferromagnetic", "kind_of_order_is_decided_in_this_method": true, "net_moment_μB_per_formula_unit": 0.0, "formation_energy_with_spin_orbit_eV_per_atom": -1.92, "band_gap_with_spin_orbit_eV": 0.59, "dimensions_of_bonding": 3, "is_polar": false, "nearest_neighbours_Å": {"Pa–S": 2.71, "Ca–S": 2.83, "Na–S": 2.87}, "neighbours": {"Na1": "6 S (4 at 2.97 and 2 at 3.00 Å) [NaS₆ octahedron, angles 87 to 93°]", "Na2": "6 S (2 at 2.87 and 4 at 2.93 Å) [NaS₆ octahedron, angles 85 to 95°]", "Ca": "6 S at 2.83 Å [CaS₆ octahedron, angles 85 to 95°]", "Pa": "6 S (2 at 2.71 and 4 at 2.78 Å) [PaS₆ octahedron, angles 86 to 94°]", "S1": "1 Pa at 2.71 Å, 2 Ca at 2.83 Å and 3 Na (2 at 2.93 and 1 at 3.00 Å)", "S2": "2 Pa at 2.78 Å, 1 Ca at 2.83 Å and 3 Na (1 at 2.87 and 2 at 2.97 Å)"}, "lowest_mixture_of_other_formulas": [{"formula": "Na2PaS3", "space_group": "C2/m", "share_of_atoms": 0.75, "formation_energy_eV_per_atom": -1.759, "structure_is_by_analogy": true}, {"formula": "CaS", "space_group": "Fm-3m", "share_of_atoms": 0.25, "formation_energy_eV_per_atom": -2.461, "structure_is_from": "the Materials Project"}], "energy_above_that_mixture_meV_per_atom": 13}, "notes_on_the_results": {"notes": ["Through its 6 S, Na1 shares edges with 6 Na, 4 Ca and 2 Pa, and corners with 6 Pa. Through its 6 S, Na2 shares edges with 6 Na, 2 Ca and 4 Pa, and corners with 6 Ca. Through its 6 S, Ca shares edges with 6 Na, 2 Ca and 4 Pa, and corners with 6 Na. Through its 6 S, Pa shares edges with 6 Na, 4 Ca and 2 Pa, and corners with 6 Na.", "Spin–orbit coupling changes the gap by at most a third, and on average narrows the direct gaps by under a third of the least one, so the bands are taken not to be inverted by it."]}, "run_times": {"relaxation_and_ground_state": ["The learned potential PET-MAD, first guess at the structure, which DFT may not use (8 atoms): 12 s on 4 vCPUs (AMD EPYC).", "r²SCAN single point, 2 runs (8 atoms): 13 s (54 k-points, spin-polarised) and 18 s (240 k-points, light settings) on 4 vCPUs (Intel Xeon).", "r²SCAN single point, 10 runs (spin-polarised): from 5 s (8 atoms, 240 k-points, light settings) to 19 s (8 atoms, 432 k-points) on 16 vCPUs, summing to 1.8 min.", "r²SCAN relaxation (8 atoms, 240 k-points, spin-polarised, 6 steps): 21 s on 16 vCPUs (Intel Xeon).", "r²SCAN single point, 6 runs (16 atoms, spin-polarised): from 19 s (128 k-points, light settings) to 45 s (120 k-points, light settings) on 16 vCPUs, summing to 3.7 min.", "r²SCAN relaxation (16 atoms, 48 k-points, spin-polarised, 7 steps): 94 s on 16 vCPUs (Intel Xeon).", "r²SCAN single point with band energies, 3 runs (16 atoms, spin-polarised): from 21 s (36 k-points, bands at 13 k-points) to 63 s (120 k-points, bands at 121 k-points) on 16 vCPUs (Intel Xeon), summing to 2.2 min.", "r²SCAN+SOC single point with band energies, 2 runs (16 atoms, 36 k-points): 39 s (bands at 13 k-points) and 47 s (with a search for the band edges over many further k-points) on 16 vCPUs (Intel Xeon).", "Together these used 3.0 vCPU-hours."]}}